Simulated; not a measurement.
{"formula": "MgRhSn4", "space_group": "I4/mcm", "property": "optical response and colour of a metal", "method": {"name": "r²SCAN", "program": "dft", "known_error": "In our tests on 21 metals, its reflectance near 633 nm missed the measured one by 4 percentage points in the median, but by 19 to 28 in copper, TiN and AuAl₂, and in an earlier test by 38 in VN."}, "notes": ["The spectrum is that of independent particles, without local fields or spin–orbit coupling. The free electrons' damping isn't calculated, but taken as 0.1 eV. The transitions between bands are smeared by 0.1 eV, and their lifetimes, which would smooth peaks and dips, are left out.", "A reflectance is a flat surface's at normal incidence, and the colour is that of its mirror reflection in daylight. They and ε are means over polarisations. The film is free-standing and has that mean ε, and the sunlight is AM1.5G. The sphere is far smaller than the wavelength, and a value for a range is a mean over photon energy.", "The lowest plasmon is taken as the first energy at which ε₁ rises through zero with an ε₂ under 2, or under 5 if that zero is sharp. The strongest peak of energy loss can lie far higher. Over 8 eV ε₁ often grazes zero, so the plasmon can be many eV wide, and another zero could have counted. Its energy hasn't been tested against measurement.", "The remaining notes are on the crystal's structure and ground state.", "r²SCAN puts grey tin, the reference for Sn, about 0.1 eV per atom too far below white tin, the metal (against the real difference in Mehl et al., arXiv:2010.07168). So a metal's formation energy can be about 0.1 eV too high for each Sn atom, as our fit to measured intermetallics also finds, with a wide scatter. That changes its energy above the hull only where elemental Sn is a competing phase."], "values": {"unscreened_plasma_energy_of_free_electrons_eV": 4.41, "least_unscreened_plasma_energy_over_polarisations_eV": 3.42, "polarisation_of_plasmon_and_onset": "along c", "lowest_plasmon_eV": 14.04, "interband_onset_eV": null, "reflectance_percent": {"450 nm": 60, "550 nm": 61, "633 nm": 64, "650 nm": 65}, "permittivity_at_633_nm": {"ε1": -3.8, "ε2": 27}, "interband_ε2": {"0.5 eV": 64, "0.75 eV": 46, "1 eV": 42, "1.25 eV": 36, "1.5 eV": 31, "2 eV": 26, "3 eV": 21, "5 eV": 7.8}, "plasmonic_quality_−ε1/ε2_at_633_nm": 0.14, "colour_CIELAB": {"L*": 83, "a*": 1, "b*": 2, "C*": 2}, "sunlight_absorbed_by_an_opaque_piece_percent": 36, "daylight_through_a_10_nm_film_percent": 17, "width_of_hyperbolic_range_eV": 0.0, "absorption_of_a_small_sphere_in_water_um2_per_um3": {"400 to 700 nm": 11, "700 to 1350 nm": 3.2}, "mean_interband_ε2_from_800_to_2500_nm": 42}, "structure": {"cell": {"a": 6.775, "c": 11.685}, "sites": [["Mg", "4c", 0, 0, 0], ["Rh", "4a", 0, 0, 0.25], ["Sn", "16l", 0.1563, 0.6563, 0.1406]], "relaxed_in": "r²SCAN", "starting_structure": "a calculated one, made by putting other elements into a structure from the Materials Project or the Crystallography Open Database and relaxing it with the learned potential PET-OMat"}, "ground_state": {"method": "r²SCAN", "program": "dft", "energy_above_hull_meV_per_atom": 59, "magnetic_order": "none"}, "notes_on_the_results": {"notes": ["The free electrons' plasma energy is 4.41 eV (3.4 across c and 5.9 along c). The plasmon is given for light polarised along c, where the crystal conducts best. With the transitions between bands, the lowest plasmon lies at 14.04 eV, where that polarisation's ε₁ rises through zero and ε₂, with the free electrons' part, is 0.46.", "For light polarised along c, the ε₂ of the transitions between bands is already over 1 at 0.3 eV, the lowest energy that is looked at, so no onset is given. A clear window, in which it stays under 1 just above the plasmon, is looked for only where the plasmon lies under 5 eV.", "At 633 nm, by axis, ε is 3.9 + 31i across c and −19 + 19i along c. Depending on the polarisation, it reflects 59% across c and 75% along c, a contrast of 16 points.", "The absorption of a small sphere of it in water has no strong, clear peak between 0.5 and 5 eV, but rises to 54 μm² per μm³ by 5 eV. The sphere's plasmon needs ε₁ near −3.5 and a small ε₂.", "From 0.71 eV to 2.57 eV, ε₁ is negative for one polarisation and positive for another. But to count as hyperbolic it has to be larger in size than ε₂ in both, and no such range is 0.05 eV wide. Within that stretch it comes nearest at 1.01 eV, where ε is 14 + 34i across c and −45 + 65i along c."]}, "run_times": {"this_property": ["r²SCAN single point with independent-particle optics (12 atoms, 245 k-points, 171 bands, k·p interpolation between the k-points): 2.1 min on 4 vCPUs (AMD EPYC)."]}}